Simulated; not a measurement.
{"formula": "Hf4InGaP2", "space_group": "P-6m2", "property": "orbital make-up of the electronic states", "method": {"name": "r²SCAN, with Löwdin's projections of the states", "program": "our DFT code", "known_error": "In our tests on 61 crystals, our DFT code and VASP agreed within 0.05 eV on a centre and 1 point on a share nine times in ten, but another choice of orbitals often changes a share by 10 to 60% of itself, and typically moves a centre by 0.1 eV, or by 0.3 for an early metal's d and 0.7 for a metal's p."}, "notes": ["Our DFT code projects the states on free atoms' orbitals, made orthogonal by Löwdin's method, and our own script averages over energy, so counts and shares are approximate.", "A shell's centre is the mean energy of the middle 80% of its filled states, over all its element's atoms, and its marks are the means around their 10% and 90% points. Its count includes its share of the bonds, so a formally empty shell has one too.", "Energies are from the Fermi level, and states are counted down to −17 eV. A shell may have gaps between its marks, so its centre is a mean and needn't be a level. Weight in a distant band can pull a mark far out, and the centre too.", "Densities of states are of both spins, and are converged to about 5%, except beside narrow peaks and in dips. Those at the Fermi level are averaged over about 0.1 eV, so beside a steep edge they take in its tail.", "The rest of the states lies in shells that aren't named, such as most elements' outer s, or in no orbital, as between the atoms. Most metals' empty p shells aren't projected on, so their neighbours' counts and shares take in part of that weight.", "These states are calculated without spin–orbit coupling, which would split Hf 5d and In 5p."], "structure": {"cell": {"a": 3.549, "c": 14.499}, "sites": [["Hf", "2g", 0, 0, 0.3626], ["Hf", "2h", "1/3", "2/3", 0.1589], ["In", "1a", 0, 0, 0], ["Ga", "1d", "1/3", "2/3", 0.5], ["P", "2i", "2/3", "1/3", 0.2602]], "relaxed_in": "r²SCAN", "starting_structure": "a calculated one from the Open Quantum Materials Database"}, "values": {"filled_shells": {"Hf 5d": {"electrons_per_atom": 3.1, "centre_eV": -2.86, "lower_mark_eV": -7.7, "upper_mark_eV": -0.6}, "In 5s": {"electrons_per_atom": 1.2, "centre_eV": -5.6, "lower_mark_eV": -7.7, "upper_mark_eV": -3.2}, "In 5p": {"electrons_per_atom": 2.2, "centre_eV": -2.48, "lower_mark_eV": -6.4, "upper_mark_eV": -0.9}, "Ga 4s": {"electrons_per_atom": 1.2, "centre_eV": -6.35, "lower_mark_eV": -8.1, "upper_mark_eV": -3.9}, "Ga 4p": {"electrons_per_atom": 2.2, "centre_eV": -2.29, "lower_mark_eV": -6.2, "upper_mark_eV": -0.9}, "P 3p": {"electrons_per_atom": 3.6, "centre_eV": -4.53, "lower_mark_eV": -6.3, "upper_mark_eV": -2.9}}, "states_at_the_fermi_level_per_eV_per_atom": 0.33, "mean_states_per_eV_per_atom_in_ranges_from_the_fermi_level": {"−1.5 to 0 eV": 0.47, "−0.3 to 0 eV": 0.34, "0 to 0.3 eV": 0.28, "0 to 1.5 eV": 0.48}, "shares_at_the_fermi_level_percent": {"Hf 5d": 77, "Ga 4p": 10, "In 5p": 5, "P 3p": 2, "Ga 4s": 1, "the rest": 6}, "states_at_the_fermi_level_per_eV_per_atom_of_its_element": {"Hf 5d": 0.5, "In 5s": 0.008, "In 5p": 0.13, "Ga 4s": 0.014, "Ga 4p": 0.25, "P 3p": 0.031}}, "ground_state": {"method": "r²SCAN", "program": "our DFT code", "energy_above_hull_meV_per_atom": 70, "magnetic_order": "none"}, "notes_on_the_results": {"notes": ["Within 1.5 eV of the Fermi level the density of states, per eV and atom and averaged over about 0.1 eV, is highest (0.66) at +0.65 eV. Within 1.5 eV of the Fermi level it is lowest (0.26) at +0.25 eV."]}, "run_times": {"this_property": ["Our DFT code, r²SCAN single point with density of states (8 atoms, 432 k-points, 2,205-point k-mesh for the density of states): 68 s on 4 vCPUs (AMD EPYC)."]}}